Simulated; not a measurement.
{"material": "amorphous Ga₂Ge₂O₇ on monolayer WSe₂", "family": "amorphous insulators on monolayer channels", "design": {"channel": "WSe2", "host": "Ga", "guest": "Ge", "share": 0.5, "nitrogen": 0}, "what": "one periodic stack of amorphous Ga₂Ge₂O₇ and monolayer WSe₂, with two interfaces", "formula": "Ga26W12Ge26H8O95Se24", "method": "A stack is periodic, with one perfect trigonal prismatic sheet of 12 formula units between the two faces of a film of the insulator. The film was melted and quenched alone by the learned potential PET-MAD, with every mass set to 25 u, and four hydrogens on each face, which extra anions balance (two H₂O in an oxide). Restraints kept it within 21 Å, the anions apart, and each hydrogen on an anion near its face. That potential, with D3's dispersion, laid the sheet on the film and set the stack's height. Then r²SCAN+rVV10 relaxed its atoms for up to about eight steps at Γ, and r²SCAN at one other k-point lined up the sheet and the film's middle by the potentials at their atoms. The insulator's edges are medians over 6 cells of the glass alone, which PET-MAD quenched and r²SCAN relaxed. They are from PBE0 with 1/ε∞ of exact exchange, in one snapshot of PET-MAD's zero-point and 300 K vibrations. The sheet is cut from the 2H crystal, as r²SCAN+rVV10 relaxes that. Its edges are the free sheet's in HSE06, each moved as spin–orbit coupling moves r²SCAN's. The code is our DFT code, but for the crystal, the spin–orbit shifts and the glass's ε∞, which are VASP's.", "check_against_measurements": {"summary": "This method failed its check, against 20 barriers for holes by photoemission on MoS₂ and WS₂ of one or more layers. A change of insulator was 1.31 eV off (root mean square), where 0.5 was allowed and predicting no change gives 1.28. The values were 1.0 eV off, and the worst, one each of TiO₂ and ZnO, 2.5 eV. Three changes of channel on silica were 0.95 eV off, against 0.57. Six conduction edges by internal photoemission were from 0.4 eV too low to 1.4 eV too high. These figures are from before hydrogen was tethered to the anions in the melt. The channel's gap, which the barrier for electrons subtracts, is unchecked, as are the density, the permittivity and the bonds.", "properties": {}}, "caveats": ["The barriers rest on the dipoles of the film's faces, which the potential and the assumed amount of hydrogen set, and the standard errors leave that out. The potential feels no long-range field, and nothing keeps a film unpolarised. So a stack's barriers are for the film's middle, between faces whose own can differ by 2 eV. An insulator that is grown on a sheet may meet it quite differently, and its screening of the sheet's gap isn't included.", "A stack has a gap if r²SCAN gives it over 0.3 eV at its one k-point. The others are averaged in, and the mean is unsound if they are the majority.", "By our own rule, a cell is partly crystallised if its cations' strongest Bragg peak is over half a perfect crystal's. Glassy ones have 0.15 to 0.4 of it, and some lie between.", "The hybrid's gaps of these glasses can miss those of real films by about 2 eV either way. Silica's is 9.9 eV against a measured 8.9 (Afanas'ev and Stesmans, 2000).", "The quick quench leaves defects in some films, such as molecules of water, or silicon with under four anions."], "this_stack": {"electron_barrier_ev": -0.399, "hole_barrier_ev": 4.338, "r2scan_gap_at_one_k_point_ev": 1.333}, "mean_of_all_stacks": {"electron_barrier_ev": -0.627, "hole_barrier_ev": 4.566, "percent_with_a_gap": 93.75}, "partly_crystallised": false, "strongest_bragg_peak_of_the_cations": 0.157, "closest_pair_across_without_hydrogen": {"atoms": "Se–O", "angstrom": 2.87}, "hydrogens_on_no_anion": 0, "oxygens_with_two_or_more_hydrogens": 0, "quench_ps": 15.6, "structure_from_learned_potential": {"lattice_angstrom": [[11.424, 0.0, 0.0], [-5.712, 9.894, 0.0], [0.0, 0.0, 27.58]], "sites_fractional": [["W", 0.1886, 0.6704, 0.0554], ["Se", 0.8553, 0.3366, 0.994], ["Se", 0.8561, 0.3388, 0.1142], ["W", 0.3549, 0.0032, 0.0562], ["Se", 0.023, 0.6712, 0.9946], ["Se", 0.0207, 0.6691, 0.1153], ["W", 0.1879, 0.1695, 0.0564], ["Se", 0.8545, 0.8363, 0.9956], ["Se", 0.8545, 0.8361, 0.1163], ["W", 0.3568, 0.5041, 0.0564], ["Se", 0.0218, 0.169, 0.9955], ["Se", 0.0201, 0.1703, 0.1161], ["W", 0.5219, 0.8369, 0.0563], ["Se", 0.1908, 0.5037, 0.9956], ["Se", 0.1881, 0.5026, 0.1153], ["W", 0.5217, 0.3362, 0.0562], ["Se", 0.1889, 0.0039, 0.9958], ["Se", 0.1875, 0.0026, 0.1166], ["W", 0.6881, 0.6696, 0.0561], ["Se", 0.3552, 0.3367, 0.997], ["Se", 0.3552, 0.3366, 0.1168], ["W", 0.8544, 0.0027, 0.0558], ["Se", 0.5219, 0.6708, 0.9961], ["Se", 0.5228, 0.6706, 0.1169], ["W", 0.6888, 0.1707, 0.0554], ["Se", 0.356, 0.8374, 0.9956], ["Se", 0.3541, 0.8359, 0.1163], ["W", 0.8553, 0.5038, 0.0543], ["Se", 0.5208, 0.1696, 0.9956], ["Se", 0.5228, 0.17, 0.1164], ["W", 0.0215, 0.8365, 0.0557], ["Se", 0.6861, 0.5025, 0.9952], ["Se", 0.6903, 0.5029, 0.1154], ["W", 0.0212, 0.3365, 0.055], ["Se", 0.6877, 0.0025, 0.9955], ["Se", 0.6891, 0.0049, 0.1162], ["O", 0.8298, 0.2064, 0.4251], ["Ge", 0.6602, 0.7635, 0.5753], ["O", 0.3326, 0.9144, 0.3582], ["Ga", 0.2281, 0.5876, 0.8441], ["O", 0.0729, 0.3068, 0.2416], ["Ge", 0.7919, 0.0133, 0.7826], ["Ge", 0.5082, 0.8195, 0.8165], ["Ga", 0.5, 0.9393, 0.3776], ["O", 0.3282, 0.6205, 0.5991], ["O", 0.064, 0.8518, 0.6462], ["Ga", 0.3082, 0.9245, 0.2886], ["Ge", 0.9463, 0.824, 0.525], ["O", 0.7404, 0.5924, 0.3257], ["O", 0.9015, 0.2127, 0.3148], ["O", 0.6609, 0.7568, 0.4163], ["O", 0.1872, 0.1411, 0.4846], ["O", 0.6174, 0.4597, 0.4317], ["Ge", 0.8605, 0.7074, 0.8359], ["Ga", 0.9529, 0.058, 0.4578], ["O", 0.7843, 0.0081, 0.4849], ["O", 0.1196, 0.9028, 0.5411], ["O", 0.0222, 0.2395, 0.4926], ["Ga", 0.7202, 0.7032, 0.7367], ["Ga", 0.7356, 0.3989, 0.4386], ["Ge", 0.981, 0.5582, 0.7821], ["Ga", 0.9343, 0.5354, 0.5365], ["O", 0.2418, 0.4274, 0.83], ["O", 0.9605, 0.1099, 0.8023], ["O", 0.8092, 0.2845, 0.2118], ["Ge", 0.4225, 0.9925, 0.7404], ["O", 0.5056, 0.6759, 0.7901], ["Ga", 0.2098, 0.5987, 0.3861], ["O", 0.0104, 0.6428, 0.7257], ["O", 0.853, 0.3267, 0.6713], ["Ge", 0.1819, 0.8593, 0.397], ["O", 0.8414, 0.8279, 0.2847], ["Ga", 0.0432, 0.0066, 0.7964], ["O", 0.8609, 0.3893, 0.7734], ["O", 0.865, 0.6498, 0.5252], ["Ge", 0.507, 0.1949, 0.6568], ["Ge", 0.5123, 0.6816, 0.3846], ["O", 0.2373, 0.6086, 0.3193], ["O", 0.5797, 0.377, 0.6491], ["O", 0.0526, 0.3332, 0.7321], ["O", 0.3811, 0.0695, 0.7876], ["Ge", 0.2208, 0.6881, 0.5942], ["O", 0.2631, 0.9507, 0.4498], ["O", 0.0897, 0.1308, 0.5752], ["O", 0.341, 0.3862, 0.6362], ["O", 0.7852, 0.8823, 0.7484], ["O", 0.0972, 0.5213, 0.8885], ["O", 0.8409, 0.7313, 0.6863], ["O", 0.5457, 0.1057, 0.7002], ["Ga", 0.9767, 0.3512, 0.4565], ["Ge", 0.9189, 0.314, 0.6145], ["O", 0.7579, 0.6265, 0.7865], ["Ge", 0.5664, 0.2028, 0.5365], ["O", 0.1206, 0.8201, 0.2829], ["O", 0.0892, 0.3674, 0.6199], ["O", 0.2429, 0.2352, 0.8929], ["Ge", 0.5373, 0.2045, 0.316], ["O", 0.763, 0.1228, 0.747], ["O", 0.7948, 0.3868, 0.3758], ["O", 0.3898, 0.1219, 0.5338], ["Ge", 0.2596, 0.446, 0.6016], ["O", 0.9606, 0.5052, 0.2915], ["O", 0.5883, 0.1624, 0.6064], ["O", 0.0334, 0.1376, 0.4014], ["O", 0.6292, 0.3793, 0.5482], ["O", 0.3381, 0.6609, 0.7023], ["O", 0.6318, 0.2342, 0.4729], ["Ga", 0.6421, 0.8407, 0.468], ["O", 0.6255, 0.608, 0.6004], ["O", 0.9036, 0.4582, 0.4719], ["O", 0.3273, 0.3449, 0.4209], ["O", 0.3216, 0.863, 0.5994], ["O", 0.849, 0.8658, 0.5705], ["Ge", 0.6755, 0.486, 0.5986], ["O", 0.3285, 0.4223, 0.7396], ["O", 0.3715, 0.6591, 0.4168], ["O", 0.6749, 0.9402, 0.8316], ["O", 0.38, 0.7487, 0.8586], ["O", 0.7525, 0.6548, 0.887], ["O", 0.1153, 0.4178, 0.4106], ["Ga", 0.1328, 0.6555, 0.2766], ["O", 0.4533, 0.2779, 0.723], ["Ge", 0.0518, 0.2128, 0.2937], ["O", 0.9518, 0.0273, 0.668], ["O", 0.3313, 0.7955, 0.257], ["O", 0.2726, 0.4014, 0.541], ["O", 0.2801, 0.8779, 0.7058], ["O", 0.5555, 0.5972, 0.705], ["Ga", 0.6879, 0.1016, 0.4689], ["Ge", 0.3777, 0.2194, 0.7789], ["Ga", 0.4128, 0.7091, 0.2878], ["O", 0.3353, 0.1138, 0.6451], ["Ge", 0.1727, 0.2967, 0.3929], ["Ge", 0.4857, 0.4049, 0.3909], ["O", 0.9714, 0.8793, 0.8435], ["O", 0.1167, 0.6251, 0.5445], ["O", 0.7047, 0.5919, 0.2179], ["Ga", 0.2503, 0.9327, 0.6413], ["Ga", 0.7995, 0.4787, 0.3172], ["Ge", 0.8838, 0.287, 0.7301], ["O", 0.6104, 0.0676, 0.532], ["Ga", 0.0188, 0.9015, 0.3094], ["O", 0.9589, 0.6255, 0.8356], ["O", 0.1922, 0.3181, 0.3308], ["O", 0.0787, 0.9118, 0.3713], ["O", 0.054, 0.0645, 0.2832], ["O", 0.1565, 0.6027, 0.7832], ["O", 0.6074, 0.1128, 0.3504], ["O", 0.4544, 0.3418, 0.8244], ["Ge", 0.3538, 0.3826, 0.861], ["O", 0.0975, 0.5599, 0.2172], ["Ge", 0.2412, 0.0254, 0.5015], ["Ga", 0.1626, 0.3155, 0.773], ["O", 0.4642, 0.2655, 0.3569], ["O", 0.4873, 0.5356, 0.3552], ["O", 0.1163, 0.6418, 0.6482], ["Ga", 0.9294, 0.0394, 0.6041], ["O", 0.4751, 0.8899, 0.7659], ["Ga", 0.4471, 0.4099, 0.6863], ["O", 0.8449, 0.5479, 0.6141], ["Ga", 0.9562, 0.6588, 0.6612], ["O", 0.6767, 0.3216, 0.2851], ["Ga", 0.6447, 0.0316, 0.5938], ["O", 0.5274, 0.6657, 0.2621], ["Ge", 0.4188, 0.6002, 0.7364], ["Ga", 0.7999, 0.2294, 0.3605], ["Ga", 0.6782, 0.6521, 0.276], ["O", 0.8339, 0.1331, 0.6042], ["O", 0.58, 0.7344, 0.5205], ["O", 0.5215, 0.8106, 0.3424], ["O", 0.068, 0.9322, 0.7426], ["O", 0.462, 0.5196, 0.8965], ["O", 0.1179, 0.6862, 0.4014], ["O", 0.6325, 0.8724, 0.612], ["Ge", 0.1545, 0.2377, 0.5265], ["Ga", 0.1959, 0.6857, 0.7129], ["O", 0.4169, 0.0975, 0.2749], ["Ge", 0.9783, 0.9029, 0.6898], ["O", 0.56, 0.9424, 0.4385], ["O", 0.206, 0.1793, 0.7866], ["O", 0.94, 0.8945, 0.4706], ["O", 0.8716, 0.3631, 0.5627], ["Ga", 0.9636, 0.3806, 0.2446], ["H", 0.6169, 0.5438, 0.2031], ["H", 0.8482, 0.9041, 0.2672], ["H", 0.7387, 0.2867, 0.231], ["H", 0.1745, 0.5646, 0.201], ["H", 0.5571, 0.5592, 0.8873], ["H", 0.7908, 0.721, 0.9128], ["H", 0.16, 0.2339, 0.9011], ["H", 0.043, 0.5641, 0.8853]]}, "structure_after_r2scan": {"lattice_angstrom": [[11.424, 0.0, 0.0], [-5.712, 9.894, 0.0], [0.0, 0.0, 27.58]], "sites_fractional": [["W", 0.2736, 0.6919, 0.0561], ["Se", 0.9397, 0.358, 0.996], ["Se", 0.9416, 0.3583, 0.1165], ["W", 0.4395, 0.0246, 0.0563], ["Se", 0.1065, 0.692, 0.9957], ["Se", 0.1072, 0.6935, 0.1165], ["W", 0.2741, 0.1916, 0.0568], ["Se", 0.9392, 0.8583, 0.9959], ["Se", 0.9403, 0.8584, 0.1172], ["W", 0.4402, 0.5252, 0.0569], ["Se", 0.1061, 0.1913, 0.9969], ["Se", 0.1067, 0.1918, 0.1172], ["W", 0.607, 0.859, 0.0569], ["Se", 0.2744, 0.5251, 0.9957], ["Se", 0.2734, 0.5258, 0.1172], ["W", 0.6071, 0.3579, 0.0571], ["Se", 0.2737, 0.0258, 0.9956], ["Se", 0.2734, 0.0247, 0.1172], ["W", 0.7735, 0.6915, 0.0567], ["Se", 0.4411, 0.3587, 0.9966], ["Se", 0.4403, 0.3583, 0.1176], ["W", 0.9388, 0.0244, 0.0568], ["Se", 0.6066, 0.692, 0.9965], ["Se", 0.6072, 0.6921, 0.1175], ["W", 0.7732, 0.1914, 0.0569], ["Se", 0.4407, 0.8585, 0.9957], ["Se", 0.4395, 0.8583, 0.1171], ["W", 0.9402, 0.525, 0.0567], ["Se", 0.6071, 0.192, 0.9961], ["Se", 0.6055, 0.1897, 0.1172], ["W", 0.1069, 0.8594, 0.0561], ["Se", 0.7732, 0.5241, 0.9963], ["Se", 0.7739, 0.5256, 0.1173], ["W", 0.1075, 0.3593, 0.0564], ["Se", 0.773, 0.0251, 0.9961], ["Se", 0.7734, 0.0253, 0.1178], ["O", 0.806, 0.1986, 0.4229], ["Ge", 0.647, 0.7625, 0.5753], ["O", 0.2947, 0.8979, 0.3591], ["Ga", 0.2178, 0.5878, 0.8438], ["O", 0.9907, 0.2616, 0.2399], ["Ge", 0.7808, 0.0143, 0.7808], ["Ge", 0.4973, 0.8207, 0.8153], ["Ga", 0.4623, 0.9264, 0.3803], ["O", 0.3129, 0.6203, 0.5983], ["O", 0.0486, 0.851, 0.6464], ["Ga", 0.2671, 0.906, 0.2894], ["Ge", 0.9356, 0.8256, 0.5251], ["O", 0.6494, 0.5189, 0.3385], ["O", 0.8388, 0.1465, 0.3213], ["O", 0.6274, 0.7428, 0.4161], ["O", 0.188, 0.1516, 0.4838], ["O", 0.5869, 0.4424, 0.4318], ["Ge", 0.8486, 0.7089, 0.8362], ["Ga", 0.934, 0.0547, 0.4546], ["O", 0.7649, 0.9994, 0.4812], ["O", 0.1079, 0.9075, 0.5424], ["O", 0.0016, 0.2322, 0.4902], ["Ga", 0.7033, 0.7026, 0.7368], ["Ga", 0.7141, 0.3924, 0.4344], ["Ge", 0.9704, 0.5604, 0.7825], ["Ga", 0.9227, 0.5339, 0.5324], ["O", 0.2345, 0.4305, 0.8287], ["O", 0.9496, 0.1108, 0.8], ["O", 0.7781, 0.3344, 0.1991], ["Ge", 0.4104, 0.9939, 0.7399], ["O", 0.4955, 0.6785, 0.7876], ["Ga", 0.1776, 0.5899, 0.387], ["O", 0.9981, 0.6432, 0.7255], ["O", 0.8407, 0.329, 0.6712], ["Ge", 0.149, 0.8473, 0.3995], ["O", 0.7848, 0.7881, 0.3025], ["Ga", 0.0345, 0.0091, 0.7966], ["O", 0.8485, 0.3923, 0.7728], ["O", 0.8557, 0.6513, 0.5243], ["Ge", 0.4924, 0.195, 0.6559], ["Ge", 0.4781, 0.6786, 0.3851], ["O", 0.2055, 0.5979, 0.3206], ["O", 0.5646, 0.3764, 0.6482], ["O", 0.0403, 0.3347, 0.7327], ["O", 0.3709, 0.0724, 0.787], ["Ge", 0.2057, 0.6881, 0.5933], ["O", 0.2405, 0.9449, 0.4501], ["O", 0.073, 0.1316, 0.5728], ["O", 0.3306, 0.3877, 0.6328], ["O", 0.7712, 0.884, 0.745], ["O", 0.0862, 0.5105, 0.8874], ["O", 0.8261, 0.7297, 0.6869], ["O", 0.5325, 0.1074, 0.6994], ["Ga", 0.955, 0.3417, 0.4527], ["Ge", 0.9063, 0.3165, 0.6143], ["O", 0.7453, 0.63, 0.7867], ["Ge", 0.5547, 0.2025, 0.5355], ["O", 0.0799, 0.7998, 0.2849], ["O", 0.0756, 0.3676, 0.6219], ["O", 0.2513, 0.2417, 0.8916], ["Ge", 0.5014, 0.1833, 0.315], ["O", 0.7505, 0.1253, 0.7465], ["O", 0.7662, 0.3762, 0.3716], ["O", 0.378, 0.1149, 0.5341], ["Ge", 0.2433, 0.4457, 0.6004], ["O", 0.9228, 0.4904, 0.2875], ["O", 0.5754, 0.1631, 0.6059], ["O", 0.0245, 0.1332, 0.4001], ["O", 0.6166, 0.3789, 0.5475], ["O", 0.3243, 0.6617, 0.701], ["O", 0.6149, 0.2303, 0.472], ["Ga", 0.6179, 0.833, 0.4676], ["O", 0.6126, 0.6071, 0.6], ["O", 0.883, 0.45, 0.4696], ["O", 0.3195, 0.3563, 0.4089], ["O", 0.3074, 0.8625, 0.5994], ["O", 0.8354, 0.8649, 0.5699], ["Ge", 0.6623, 0.4847, 0.5981], ["O", 0.3112, 0.4212, 0.7372], ["O", 0.3407, 0.66, 0.418], ["O", 0.6649, 0.9393, 0.8298], ["O", 0.3677, 0.7513, 0.8565], ["O", 0.7406, 0.6564, 0.8871], ["O", 0.0929, 0.4082, 0.4073], ["Ga", 0.0988, 0.6375, 0.2763], ["O", 0.4366, 0.2767, 0.7213], ["Ge", 0.9914, 0.1797, 0.2932], ["O", 0.939, 0.0272, 0.6665], ["O", 0.2942, 0.7804, 0.2574], ["O", 0.2486, 0.4031, 0.5391], ["O", 0.2673, 0.8791, 0.7054], ["O", 0.5403, 0.5955, 0.704], ["Ga", 0.6682, 0.0953, 0.4674], ["Ge", 0.3679, 0.2227, 0.7785], ["Ga", 0.3803, 0.6987, 0.2874], ["O", 0.3211, 0.1133, 0.6437], ["Ge", 0.1584, 0.2928, 0.3858], ["Ge", 0.4901, 0.4168, 0.3795], ["O", 0.9583, 0.8813, 0.8427], ["O", 0.1041, 0.6269, 0.5428], ["O", 0.702, 0.5468, 0.251], ["Ga", 0.2344, 0.9323, 0.6405], ["Ga", 0.7511, 0.4579, 0.3054], ["Ge", 0.8719, 0.2897, 0.7301], ["O", 0.6023, 0.0693, 0.5319], ["Ga", 0.9778, 0.8797, 0.312], ["O", 0.949, 0.6297, 0.8353], ["O", 0.1424, 0.2994, 0.3232], ["O", 0.0409, 0.8926, 0.3735], ["O", 0.9997, 0.0328, 0.2834], ["O", 0.1455, 0.6046, 0.7828], ["O", 0.5669, 0.0995, 0.3548], ["O", 0.4481, 0.3511, 0.8214], ["Ge", 0.3514, 0.3919, 0.8605], ["O", 0.0812, 0.5434, 0.2174], ["Ge", 0.2286, 0.0276, 0.5015], ["Ga", 0.1487, 0.3145, 0.7739], ["O", 0.431, 0.2585, 0.3499], ["O", 0.4577, 0.5452, 0.3485], ["O", 0.102, 0.6423, 0.6475], ["Ga", 0.9147, 0.04, 0.603], ["O", 0.4658, 0.8926, 0.7645], ["Ga", 0.4298, 0.4085, 0.685], ["O", 0.8303, 0.5474, 0.6146], ["Ga", 0.9414, 0.6583, 0.6615], ["O", 0.6493, 0.2811, 0.2836], ["Ga", 0.6318, 0.0328, 0.594], ["O", 0.4969, 0.6571, 0.2601], ["Ge", 0.4033, 0.5991, 0.7352], ["Ga", 0.7622, 0.2165, 0.3582], ["Ga", 0.6146, 0.6179, 0.2906], ["O", 0.821, 0.1356, 0.6039], ["O", 0.5633, 0.7314, 0.5213], ["O", 0.4882, 0.8051, 0.342], ["O", 0.0555, 0.9352, 0.7418], ["O", 0.4551, 0.5385, 0.8922], ["O", 0.0864, 0.675, 0.4061], ["O", 0.625, 0.8755, 0.6117], ["Ge", 0.138, 0.2378, 0.5239], ["Ga", 0.1826, 0.6867, 0.7123], ["O", 0.3793, 0.0765, 0.2747], ["Ge", 0.9619, 0.9021, 0.69], ["O", 0.5339, 0.9336, 0.4399], ["O", 0.196, 0.1806, 0.7866], ["O", 0.9339, 0.8994, 0.471], ["O", 0.8617, 0.3665, 0.5622], ["Ga", 0.9245, 0.3753, 0.2348], ["H", 0.6696, 0.5078, 0.219], ["H", 0.7796, 0.8611, 0.2867], ["H", 0.7006, 0.2912, 0.2208], ["H", 0.1596, 0.5491, 0.2017], ["H", 0.5519, 0.5706, 0.8883], ["H", 0.7795, 0.7212, 0.9133], ["H", 0.1957, 0.2461, 0.9175], ["H", 0.0484, 0.5663, 0.8964]]}, "definitions": "The barrier for holes is the channel's valence edge less the insulator's, and that for electrons is the insulator's conduction edge less the channel's. By our own rule, the glass's valence edge passes over one filled level for every 20 anions, which in oxides usually puts it 0.2 to 0.7 eV under the highest, and with nitrogen can put it further. Its conduction edge passes over up to as many empty levels that are spread over fewer than ten atoms.", "run_times": ["r²SCAN and HSE06 on the channel in our DFT code, 2 runs (3 to 12 atoms): 24 to 45 s each on 16 vCPUs (AMD EPYC, Intel Xeon).", "melt, quench and vibrations of the glass with PET-MAD, 6 runs (121 atoms): 2,580 to 3,208 s each on 4 vCPUs (AMD EPYC).", "r²SCAN relaxation of the glass in our DFT code, 6 runs (121 atoms): 182 to 1,149 s each on 16 vCPUs (AMD EPYC, Intel Xeon).", "levels of the glass in our DFT code, once with HSE06 and twice with dielectric-dependent PBE0, 6 runs (121 atoms): 630 to 1,525 s each on 16 vCPUs (AMD EPYC, Intel Xeon).", "melt and quench of the film with PET-MAD, 16 runs (155 atoms): 2,557 to 3,363 s each on 4 vCPUs (AMD EPYC).", "relaxation of the sheet on the film with PET-MAD and D3, 16 runs (191 atoms): 334 to 988 s each on 4 vCPUs (AMD EPYC).", "r²SCAN+rVV10 relaxation of the stack in our DFT code, 16 runs (191 atoms): 135 to 217 s each on 16 vCPUs (AMD EPYC, Intel Xeon)."]}